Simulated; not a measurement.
{"formula": "Ca3OTe2", "space_group": "C2/c", "property": "band gap", "method": {"name": "HSE06, without phonons or spin–orbit coupling, but for the values that name the coupling", "program": "dft", "known_error": "In our tests on 150 semiconductors to which it gave 1 to 4 eV, HSE06 missed the measured gap by 0.3 eV on average, and was up to about 1 eV too narrow in ionic ones."}, "notes": ["The change that spin–orbit coupling makes to the gap is from HSE06 made self-consistent with it.", "HSE06's band edges weren't searched for again with the coupling, so its gap with that may really be narrower.", "In our tests on 16 gaps under 4 eV, HSE06 with the coupling was 0.2 eV narrower than measured on average, and it can be 1 eV narrower in an ionic crystal."], "caution": "The crystal's structure or ground state is in some doubt; see the notes after the results.", "values": {"band_gap_eV": 3.2, "gap_type": "direct", "valence_top_at": "Γ", "conduction_bottom_at": "Γ", "least_direct_gap_eV": 3.2, "band_gap_with_spin_orbit_eV": 2.96, "least_direct_gap_with_spin_orbit_eV": 2.96}, "structure": {"cell": {"a": 6.601, "b": 13.283, "c": 14.732, "beta": 93.38}, "sites": [["Ca", "4e", 0, 0.0005, 0.25], ["Ca", "4e", 0, 0.4124, 0.25], ["Ca", "8f", 0.2011, 0.3377, 0.8645], ["Ca", "8f", 0.2412, 0.0932, 0.5425], ["O", "8f", 0.229, 0.4998, 0.8338], ["Te", "8f", 0.2226, 0.2023, 0.3472], ["Te", "8f", 0.2419, 0.1057, 0.9262]], "relaxed_in": "r²SCAN+rVV10", "starting_structure": "a calculated one from the Alexandria database"}, "ground_state": {"method": "r²SCAN+rVV10", "program": "dft", "energy_above_hull_meV_per_atom": 61, "band_gap_eV": 2.73, "band_gap_with_spin_orbit_eV": 2.51, "magnetic_order": "none"}, "notes_on_the_results": {"notes": ["The remaining notes are on the crystal's structure and ground state.", "The ground state's band edges weren't searched for again with spin–orbit coupling, so its gap with that may be too wide."]}, "run_times": {"this_property": ["HSE06 single point with band energies (24 atoms, 24 k-points, bands at 4 k-points): 52 s on 32 vCPUs (AMD EPYC).", "HSE06 single point (24 atoms, 9 k-points): 14 s on 16 vCPUs (AMD EPYC).", "HSE06+SOC single point (24 atoms, 9 k-points): 58 s on 32 vCPUs (AMD EPYC).", "Together these used 62 vCPU-minutes."]}}